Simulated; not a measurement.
{"formula": "C13H13N5O6", "space_group": "P-1", "property": "spin–orbit splittings at the band edges", "method": {"name": "r²SCAN with spin–orbit coupling", "program": "dft", "known_error": "In our tests on 11 semiconductors with no atom heavier than tellurium, r²SCAN's split-off energies were typically 5% under the measured ones (in Carrier and Wei, arXiv:cond-mat/0403409), while its gaps are usually too narrow, and its spin splittings have had only one test against measurement (Sakano et al., arXiv:1205.3005)."}, "notes": ["The bands, and so the gap, were made self-consistent with spin–orbit coupling, with no atom moved.", "The crystal has an inversion, which with time reversal keeps every level twofold, so no band's spins are split.", "Coordinates of k are in the reciprocal axes of the conventional cell.", "The remaining notes are on the crystal's structure and ground state.", "In a crystal of molecules, the gap in r²SCAN+rVV10 was typically 35 to 45% narrower than by G₀W₀ in our tests."], "structure": {"cell": {"a": 8.046, "b": 8.952, "c": 10.611, "alpha": 103.08, "beta": 103.76, "gamma": 101.44}, "sites": [["C", "2i", 0.0668, 0.313, 0.0098], ["C", "2i", 0.0735, 0.1529, 0.7944], ["C", "2i", 0.0713, 0.9627, 0.206], ["C", "2i", 0.0802, 0.8048, 0.9933], ["C", "2i", 0.0996, 0.5016, 0.2309], ["C", "2i", 0.1411, 0.2895, 0.9014], ["C", "2i", 0.1478, 0.9413, 0.1007], ["C", "2i", 0.1749, 0.7179, 0.4374], ["C", "2i", 0.2694, 0.6724, 0.5578], ["C", "2i", 0.2999, 0.5228, 0.545], ["C", "2i", 0.3244, 0.7792, 0.6856], ["C", "2i", 0.3834, 0.4834, 0.6584], ["C", "2i", 0.4363, 0.5948, 0.7832], ["H", "2i", 0.0321, 0.6824, 0.4235], ["H", "2i", 0.1293, 0.1348, 0.7106], ["H", "2i", 0.1373, 0.7874, 0.9107], ["H", "2i", 0.2139, 0.847, 0.4572], ["H", "2i", 0.2519, 0.3817, 0.9025], ["H", "2i", 0.2468, 0.5296, 0.1002], ["H", "2i", 0.2591, 0.0331, 0.1029], ["H", "2i", 0.2587, 0.4355, 0.4467], ["H", "2i", 0.3102, 0.7042, 0.288], ["H", "2i", 0.3088, 0.8986, 0.7056], ["H", "2i", 0.4064, 0.3668, 0.6504], ["H", "2i", 0.4464, 0.818, 0.8882], ["H", "2i", 0.5002, 0.5751, 0.8772], ["O", "2i", 0.0239, 0.5744, 0.7411], ["O", "2i", 0.0763, 0.1236, 0.4103], ["O", "2i", 0.2707, 0.2072, 0.3134], ["O", "2i", 0.4299, 0.6606, 0.0741], ["O", "2i", 0.4611, 0.0963, 0.9221], ["O", "2i", 0.497, 0.1486, 0.7387], ["N", "2i", 0.1443, 0.4522, 0.1126], ["N", "2i", 0.1434, 0.1065, 0.3165], ["N", "2i", 0.2081, 0.644, 0.3135], ["N", "2i", 0.4055, 0.738, 0.7929], ["N", "2i", 0.4908, 0.8059, 0.1384]], "relaxed_in": "r²SCAN+rVV10", "starting_structure": "a measured one from the Crystallography Open Database"}, "values": {"r²SCAN_gap_without_the_coupling_eV": 2.34, "r²SCAN_gap_with_the_coupling_eV": 2.34, "valence_top_at": "zone-boundary point k = (0, 0, 0.5)", "conduction_bottom_at": "zone-boundary point k = (0.5, −0.5, 0)", "valence_spin_splitting_meV": 0, "valence_spin_splitting_coefficient_α_eV_Å": 0, "conduction_spin_splitting_meV": 0, "conduction_spin_splitting_coefficient_α_eV_Å": 0}, "ground_state": {"method": "r²SCAN+rVV10", "program": "dft", "energy_above_hull_meV_per_atom": 370, "magnetic_order": "none"}, "notes_on_the_results": {"notes": ["Without the coupling, neither edge is a threefold level that lies clear of the other bands, so no split-off energy is given."]}, "run_times": {"this_property": ["r²SCAN single point, 2 runs (74 atoms): 8 s (18 k-points) and 70 s (60 k-points) on 16 vCPUs.", "r²SCAN single point with band energies, 2 runs (74 atoms, 18 k-points): 39 s (bands at 70 k-points) and 48 s (bands at 51 k-points) on 16 vCPUs.", "r²SCAN+SOC single point with band energies (74 atoms, 18 k-points, with a search for the band edges over many further k-points): 41 s on 16 vCPUs (Intel Xeon).", "Together these used 55 vCPU-minutes."]}}